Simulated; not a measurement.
{"formula": "TlSbO3", "space_group": "R-3", "property": "relaxed structure and formation energy", "method": {"name": "r²SCAN+rVV10", "program": "our DFT code", "known_error": "On layered crystals in our tests, it missed measured formation enthalpies by 0.08 eV per atom and volumes by 1.9% on average. Its competing phases and elements may have used any of our builds. Put on one zero, their energies agreed within 0.13 meV per atom in nine of ten, but about one magnetic run in fifty ended in another state."}, "notes": ["The values with spin–orbit coupling rest on a further run, with no atom moved. All the others leave it out. In our tests on six compounds, our DFT code and VASP differed by 0.01 eV per atom on average in the coupling's effect on the formation energy.", "The hull is built from a list of measured and predicted phases of these elements, in the same method. Most of those were relaxed by a learned potential and then loosely by DFT, which in a few left the potential's cell as it was.", "Without spin–orbit coupling, which lowers free atoms of Tl, Pb, Bi and Po, the cohesive energy is too high.", "The formation energy is relative to hcp Tl, rhombohedral Sb and O₂ molecules.", "The gap in r²SCAN+rVV10 is typically 20 to 30% too narrow, by our tests."], "values": {"formation_energy_eV_per_atom": -1.429, "energy_above_hull_meV_per_atom": 0, "cohesive_energy_eV_per_atom": 4.17, "band_gap_eV": 2.75, "gap_is_direct": false, "least_direct_gap_eV": 2.96, "density_g_per_cm3": 7.21, "volume_Å3_per_atom": 17.23, "magnetic_order": "none", "formation_energy_with_spin_orbit_eV_per_atom": -1.389, "band_gap_with_spin_orbit_eV": 2.68, "least_direct_gap_with_spin_orbit_eV": 2.86, "dimensions_of_bonding": 2, "is_polar": false, "nearest_neighbours_Å": {"Sb–O": 2.0, "Tl–O": 2.54}, "neighbours": {"Tl": "3 O at 2.54 Å [TlO₃ trigonal pyramid]", "Sb": "6 O at 2.00 Å [SbO₆ octahedron, angles 79 to 98°]", "O": "2 Sb at 2.00 Å (101° apart) and 1 Tl at 2.54 Å"}, "shortest_distances_of_other_pairs_Å": {"Sb–Sb": 3.07, "Tl–Tl": 3.54}, "lowest_mixture_of_other_formulas": [{"formula": "TlSb5O13", "space_group": "Cmcm", "share_of_atoms": 0.633, "formation_energy_eV_per_atom": -1.506, "structure_is_by_analogy": true}, {"formula": "Tl5SbO5", "space_group": "Cmc2_1", "share_of_atoms": 0.367, "formation_energy_eV_per_atom": -1.071, "structure_is_from": "the Materials Project"}], "energy_above_that_mixture_meV_per_atom": -82}, "measured": ["Measured on TlSbO3 (P6322): volume 17.40 Å³/atom (diffraction)."], "structure": {"cell": {"a": 5.322, "c": 21.064}, "sites": [["Tl", "6c", 0, 0, 0.1248], ["Sb", "6c", 0, 0, 0.3335], ["O", "18f", -0.0001, 0.381, 0.0526]], "relaxed_in": "r²SCAN+rVV10", "before_relaxation": {"source": "a calculated one from the Materials Project", "space_group": "R-3", "cell": {"a": 5.333, "c": 21.738}, "sites": [["Tl", "6c", 0, 0, 0.1214], ["Sb", "6c", 0, 0, 0.3333], ["O", "18f", 0.0003, 0.3815, 0.051]]}}, "notes_on_the_results": {"notes": ["DFT reaches this structure both by itself and after a learned potential has taken the relaxation's first steps. No distortion of lower symmetry was looked for, except any that an order of spins or orbitals brings, so the crystal may be unstable against one.", "Through its 3 O, Tl shares corners with 6 Sb. Through its 6 O, Sb shares edges with 3 Sb, and corners with 6 Tl.", "The strongest bonds, judged by their lengths, form layers, and the shortest contact between those is Tl–Tl at 3.54 Å.", "Another structure of this formula, one from the Materials Project in space group P-31c, is level with the crystal, and has nearly the same volume.", "No moments survive from a start with parallel spins.", "The band gap is indirect, from Γ to a point near k = (0.12, 0, 1.4). The least direct gap lies at Γ. Here k is in the reciprocal axes of the conventional cell."]}, "run_times": {"relaxation_and_ground_state": ["Our DFT code, r²SCAN+rVV10 single point, 3 runs (10 atoms): from 5 s (49 k-points) to 9 s (81 k-points, spin-polarised) on 4 vCPUs (AMD EPYC), summing to 21 s.", "Our DFT code, r²SCAN+rVV10 relaxation, 3 runs (10 atoms): from 10 s (32 k-points, 5 steps) to 14 s (49 k-points, 8 steps) on 4 vCPUs (AMD EPYC), summing to 34 s.", "Our DFT code, r²SCAN+rVV10 relaxation, 2 runs (10 atoms, 2 steps): 5 s (81 k-points) and 6 s (245 k-points) on 16 vCPUs (AMD EPYC).", "Our DFT code, r²SCAN+rVV10 single point with band energies, 2 runs (10 atoms, 81 k-points): 12 s (bands at 18 k-points) and 14 s (bands at 69 k-points) on 4 vCPUs (AMD EPYC).", "Our DFT code, r²SCAN+rVV10+SOC single point with band energies (10 atoms, 49 k-points, bands at 11 k-points): 6 s on 16 vCPUs (AMD EPYC).", "Together these used 9.9 vCPU-minutes."]}}